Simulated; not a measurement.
{"formula": "MnCo2", "space_group": "Fd-3m", "property": "relaxed structure and formation energy", "method": {"name": "r²SCAN", "program": "dft", "known_error": "On magnetic metals in our tests, it missed measured formation enthalpies by 0.08 eV per atom and volumes by 2% on average. Its competing phases and elements may have used any of our builds. Put on one zero, their energies agreed within 0.13 meV per atom in nine of ten, but about one magnetic run in fifty ended in another state."}, "notes": ["A learned potential took the relaxation's first steps, and DFT finished it. No distortion of lower symmetry was looked for, except any that an order of spins or orbitals brings, so the crystal may be unstable against one.", "The hull is built from a list of measured and predicted phases of these elements, in the same method. Most of those were relaxed by a learned potential and then loosely by DFT, which in a few left the potential's cell as it was.", "In our tests the cohesive energies of 22 transition metals missed by 0.4 eV per atom on average, and a compound carries its elements' errors in proportion.", "The states at the Fermi level are averaged over about 0.1 eV.", "The formation energy is relative to antiferromagnetic δ-Mn (lower in r²SCAN than its usual form) and ferromagnetic fcc Co (lower in r²SCAN than its usual form).", "r²SCAN puts the magnetic metals Cr, Fe and Co too low in energy beside many of their compounds, so one that has been made can seem unstable, most of all where that element is among its competing phases. In our tests, the formation energies of CoSb, Co₂P, Zr₂Co, HfCo₂, FeGe, FeSi and Cr₃Si lay about 0.1 to 0.2 eV per atom above measured ones, but those of Pt's alloys with Cr or Fe (CrPt₃, FePt, FePt₃ and Fe₃Pt) lay about as far below.", "r²SCAN can give a metal moments that are too large, or that the real one lacks, and can choose the wrong order.", "r²SCAN's large moments on Mn made several metals' volumes over 5% too large in our tests."], "values": {"formation_energy_eV_per_atom": -0.085, "energy_above_hull_meV_per_atom": 66, "cohesive_energy_eV_per_atom": 4.31, "band_gap_eV": 0.0, "states_at_fermi_level_per_eV_per_atom": 0.82, "unenhanced_sommerfeld_coefficient_mJ_per_K2_per_mol_of_atoms": 1.94, "density_g_per_cm3": 7.8, "volume_Å3_per_atom": 12.26, "magnetic_order": "ferromagnetic", "kind_of_order_is_decided_in_this_method": true, "net_moment_μB_per_formula_unit": 7.41, "dimensions_of_bonding": 3, "is_polar": false, "nearest_neighbours_Å": {"Co–Co": 2.35, "Mn–Co": 2.76}, "neighbours": {"Mn": "12 Co at 2.76 Å and 4 Mn at 2.88 Å", "Co": "6 Co at 2.35 Å and 6 Mn at 2.76 Å [icosahedron]"}, "lowest_mixture_of_other_formulas": [{"formula": "Mn2Co", "space_group": "I4/mmm", "share_of_atoms": 0.5, "formation_energy_eV_per_atom": -0.227, "structure_is_from": "our own calculations"}, {"formula": "Co", "share_of_atoms": 0.5}], "energy_above_that_mixture_meV_per_atom": 28}, "structure": {"origin_choice": 2, "cell": {"a": 6.652}, "sites": [["Mn", "8a", 0.125, 0.125, 0.125], ["Co", "16d", 0.5, 0.5, 0.5]], "relaxed_in": "r²SCAN", "before_relaxation": {"source": "a calculated one from the Open Quantum Materials Database", "space_group": "Fd-3m", "origin_choice": 2, "cell": {"a": 6.613}, "sites": [["Mn", "8a", 0.125, 0.125, 0.125], ["Co", "16d", 0.5, 0.5, 0.5]]}}, "notes_on_the_results": {"notes": ["The crystal lies 66 meV per atom above another structure of this formula, one from our own calculations in space group Cmmm. That structure has a formation energy of −0.151 eV per atom and 11.6 Å³ per atom, and is listed with 6 atoms in its primitive cell. On its own mesh of k-points, that structure's gap is zero in r²SCAN."]}, "run_times": {"relaxation_and_ground_state": ["The learned potential PET-OMat, first guess at the structure, which DFT may not use (6 atoms): 11 s on 4 vCPUs (AMD EPYC).", "r²SCAN single point, 8 runs (6 atoms, spin-polarised): from 3 s (5×5×5 k-mesh) to 18 s (9×9×9 k-mesh, light settings) on 4 vCPUs, summing to 79 s.", "r²SCAN single point, 5 runs (12 atoms, 432 k-points, spin-polarised, light settings): 7 to 39 s each on 16 vCPUs, summing to 1.8 min.", "r²SCAN relaxation, 2 runs (6 atoms, 8×8×8 k-mesh, spin-polarised): 7 s (5 steps) and 20 s (6 steps) on 4 vCPUs.", "r²SCAN relaxation (6 atoms, 8×8×8 k-mesh, spin-polarised, 8 steps): 28 s on 16 vCPUs (Intel Xeon).", "r²SCAN single point (6 atoms, 9×9×9 k-mesh, spin-polarised, light settings): 6 s on 4 vCPUs (AMD EPYC).", "r²SCAN single point with band energies (6 atoms, 11×11×11 k-mesh, bands at 108 k-points, spin-polarised): 22 s on 4 vCPUs (Intel Xeon).", "Together these used 46 vCPU-minutes."]}}